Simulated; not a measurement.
{"formula": "Mg9Fe3Al8Si12O48", "space_group": "P1", "property": "effective masses", "method": {"name": "r²SCAN+U without spin–orbit coupling or phonons, as the bare bands' conductivity masses, averaged over each edge's carriers at 300 K", "program": "The DFT code and BoltzTraP2 26.3.1"}, "notes": ["A carrier's mass is the harmonic mean over directions.", "The distance to the next band is the least at one k-point, among the states within 0.1 eV of the edge.", "A density-of-states mass is that of one band with both spins which would hold as many carriers.", "The moments are held in their order, which a real crystal may have lost at 300 K. Another order, even of nearly the same energy, can halve or double a heavy mass.", "Values are capped at 50 mₑ. A heavier mass is only rough, and the interpolation's noise can make it far too light.", "These masses can depend strongly on the U, and with the same U two codes differed by a quarter in one of our tests. Real carriers in such a crystal may hop as small polarons, which are left out.", "Coordinates of k are in the reciprocal axes of the conventional cell.", "The remaining notes are on the crystal's structure and ground state.", "In our tests on oxides, the gap in r²SCAN with a U missed measured ones by 0.5 eV on average, and was about as often too wide as too narrow.", "r²SCAN+U can choose the wrong magnetic order, or give one to a crystal that really has none.", "With a U, an order of the d orbitals can distort a crystal far more than it really does."], "caution": "Some of these results are doubtful; see the notes after them.", "values": {"electron_mass_mₑ": "over 50", "electron_masses_by_direction_mₑ": {"at 20° from [11−1]": "over 50", "at 24° from [011]": "over 50", "at 11° from [101]": "over 50"}, "electron_density_of_states_mass_mₑ": 20, "effective_density_of_conduction_states_at_300_K_per_cm3": 2.3e+21, "conduction_bottom_at": "zone-boundary point k = (0.5, −0.5, 0.5)", "distance_to_the_next_conduction_band_of_its_spin_eV": 0.01, "distance_to_the_conduction_bottom_of_the_other_spin_eV": 0.04, "hole_mass_mₑ": "over 50", "hole_masses_by_direction_mₑ": {"at 14° from [011]": "over 50", "at 22° from the normal to the bc plane": "over 50", "at 17° from [01−1]": "over 50"}, "hole_density_of_states_mass_mₑ": 18, "effective_density_of_valence_states_at_300_K_per_cm3": 1.9e+21, "valence_top_at": "zone-boundary point k = (0.5, −0.5, 0.5)", "distance_to_the_next_valence_band_of_its_spin_eV": 0.0, "distance_to_the_valence_top_of_the_other_spin_eV": 0.02}, "structure": {"cell": {"a": 9.932, "b": 9.934, "c": 9.935, "alpha": 109.48, "beta": 109.35, "gamma": 109.57}, "sites": [["Mg", "1a", 0, 0, 0], ["Mg", "1a", 0.0002, 0.3753, 0.1252], ["Mg", "1a", 0.2491, 0.1229, 0.6211], ["Mg", "1a", 0.3752, 0.3754, 0.2494], ["Mg", "1a", 0.4994, 0.8735, 0.1225], ["Mg", "1a", 0.75, 0.5, 0.2496], ["Mg", "1a", 0.7505, 0.6253, 0.625], ["Mg", "1a", 0.8751, 0.1253, 0.5003], ["Mg", "1a", 0.875, 0.6257, 0.9999], ["Fe", "1a", 0.2492, 0.4979, 0.7485], ["Fe", "1a", 0.3751, 0.8765, 0.7483], ["Fe", "1a", 0.5018, 0.0009, 0.499], ["Al", "1a", 0.1243, 0.2496, 0.3739], ["Al", "1a", 0.1243, 0.7502, 0.3739], ["Al", "1a", 0.1254, 0.7508, 0.8749], ["Al", "1a", 0.1256, 0.2502, 0.8754], ["Al", "1a", 0.625, 0.2506, 0.3749], ["Al", "1a", 0.6253, 0.7502, 0.8755], ["Al", "1a", 0.6256, 0.2508, 0.8756], ["Al", "1a", 0.6259, 0.7502, 0.3752], ["Si", "1a", 0.0005, 0.8761, 0.6255], ["Si", "1a", 0.2479, 0.9998, 0.2487], ["Si", "1a", 0.2499, 0.6251, 0.1247], ["Si", "1a", 0.3753, 0.1262, 0.0019], ["Si", "1a", 0.3751, 0.623, 0.4987], ["Si", "1a", 0.5006, 0.3755, 0.6255], ["Si", "1a", 0.5023, 0.5015, 0.002], ["Si", "1a", 0.7499, 0.1257, 0.1252], ["Si", "1a", 0.7514, 0.0002, 0.7518], ["Si", "1a", 0.8754, 0.3757, 0.7501], ["Si", "1a", 0.875, 0.8756, 0.2501], ["Si", "1a", 0.999, 0.5013, 0.4986], ["O", "1a", 0.0041, 0.5467, 0.356], ["O", "1a", 0.0061, 0.8353, 0.7731], ["O", "1a", 0.0214, 0.0647, 0.3922], ["O", "1a", 0.021, 0.3317, 0.7547], ["O", "1a", 0.0405, 0.3541, 0.4934], ["O", "1a", 0.0431, 0.065, 0.6721], ["O", "1a", 0.1062, 0.852, 0.0605], ["O", "1a", 0.108, 0.6306, 0.1714], ["O", "1a", 0.1406, 0.6501, 0.6864], ["O", "1a", 0.1412, 0.8711, 0.5763], ["O", "1a", 0.2067, 0.1466, 0.2527], ["O", "1a", 0.2081, 0.4365, 0.0784], ["O", "1a", 0.2284, 0.1679, 0.9962], ["O", "1a", 0.2278, 0.435, 0.3563], ["O", "1a", 0.2415, 0.9544, 0.3911], ["O", "1a", 0.2443, 0.6667, 0.9775], ["O", "1a", 0.3105, 0.3304, 0.576], ["O", "1a", 0.3136, 0.3546, 0.8604], ["O", "1a", 0.3272, 0.7641, 0.4927], ["O", "1a", 0.3297, 0.9385, 0.9633], ["O", "1a", 0.4223, 0.1318, 0.8602], ["O", "1a", 0.4217, 0.6623, 0.6866], ["O", "1a", 0.4371, 0.0477, 0.2915], ["O", "1a", 0.4395, 0.7662, 0.2701], ["O", "1a", 0.5055, 0.2338, 0.6728], ["O", "1a", 0.5092, 0.6508, 0.9638], ["O", "1a", 0.5222, 0.2688, 0.19], ["O", "1a", 0.5224, 0.6292, 0.4574], ["O", "1a", 0.5426, 0.3712, 0.479], ["O", "1a", 0.5434, 0.5467, 0.1901], ["O", "1a", 0.6087, 0.9366, 0.9783], ["O", "1a", 0.6105, 0.0479, 0.7585], ["O", "1a", 0.6427, 0.5638, 0.7733], ["O", "1a", 0.6437, 0.4545, 0.996], ["O", "1a", 0.7071, 0.1296, 0.2713], ["O", "1a", 0.71, 0.9535, 0.5632], ["O", "1a", 0.7291, 0.8716, 0.2934], ["O", "1a", 0.7296, 0.2344, 0.5608], ["O", "1a", 0.7453, 0.2682, 0.0792], ["O", "1a", 0.7454, 0.852, 0.7916], ["O", "1a", 0.8105, 0.4544, 0.4572], ["O", "1a", 0.812, 0.7336, 0.4792], ["O", "1a", 0.8291, 0.3709, 0.8924], ["O", "1a", 0.8295, 0.8348, 0.0618], ["O", "1a", 0.9205, 0.7327, 0.254], ["O", "1a", 0.9216, 0.5641, 0.7908], ["O", "1a", 0.9385, 0.1676, 0.1715], ["O", "1a", 0.9398, 0.147, 0.8936]], "relaxed_in": "r²SCAN+U (U = 2.5 eV on Fe)", "starting_structure": "a calculated one from the Materials Project"}, "ground_state": {"method": "r²SCAN+U", "program": "dft", "energy_above_hull_meV_per_atom": 16, "magnetic_order": "ferrimagnetic", "kind_of_order_is_decided_in_this_method": false}, "notes_on_the_results": {"notes": ["Electrons, whose edge lies at the zone-boundary point k = (0.5, −0.5, 0.5): 4200 mₑ at 20° from [11−1], 6000 at 24° from [011] and 9300 at 11° from [101], with a harmonic mean of 5900. Their density-of-states mass, that of one band with both spins which would hold as many carriers as all their valleys do, is 20.3 mₑ. At the edge's own wavevector, the next band of its spin lies 0.02 eV higher. Among the states within 0.1 eV of the edge, that vertical distance falls to about 0.01 eV. The other spin's edge lies about 0.04 eV higher.", "Holes, whose edge lies at the zone-boundary point k = (0.5, −0.5, 0.5): 370 mₑ at 14° from [011], 540 at 22° from the normal to the bc plane and 1100 at 17° from [01−1], with a harmonic mean of 550. Their density-of-states mass, that of one band with both spins which would hold as many carriers as all their valleys do, is 17.6 mₑ. At the edge's own wavevector, the next band of its spin lies 1.12 eV lower. Among the states within 0.1 eV of the edge, that vertical distance falls to zero. The other spin's edge lies about 0.02 eV lower.", "The remaining notes are on the crystal's structure and ground state.", "The crystal's structure is within 0.1 Å of space group C2.", "The crystal's relaxation began in space group C2 with 80 atoms in the primitive cell, and didn't keep that symmetry.", "The magnetic order is undecided, since the lowest states are too close to rank with confidence."], "on_the_method": {"known_error": "We have no test on magnets or on bands as narrow as its electrons' and holes', whose masses depend strongly on the functional and the U, and whose real carriers often hop as small polarons."}}, "run_times": {"this_property": ["r²SCAN+U single point with band energies, 7 runs (80 atoms, 4×4×4 k-mesh, spin-polarised): from 90 s (bands at 1 k-point) to 14 min (bands at 160 k-points) on 16 vCPUs, summing to 60 min.", "BoltzTraP2, band interpolation and Boltzmann transport (80 atoms, 9 bands, 50 irreducible k-points): 3 s on 4 vCPUs (AMD EPYC).", "Together these used 16 vCPU-hours."]}}